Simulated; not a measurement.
{"material": "amorphous Ge₂₈Si₁₀Se₆₂", "family": "selector and phase-change alloys", "design": {"base": "Se", "second": "Ge", "second_percent": 28, "third": "Si", "third_percent": 10, "fourth": null, "fourth_percent": 0}, "nominal_atomic_percent": {"Ge": 28.0, "Se": 62.0, "Si": 10.0}, "method": "A learned potential (a NEP) cooled 6 melts of about 100 atoms (starting temperature 1200 K) at 0.7 K/ps, under 0.3 GPa, and another, PET-MAD, annealed them. r²SCAN+rVV10 then relaxed each glass's atoms and volume at 0 K. The melts were cooled under a load, which was chosen to bring six trial glasses near their measured densities. So fast a quench leaves more disorder than a real glass has, and the composition may really crystallise or unmix. VASP then calculated the cells in r²SCAN+rVV10 at one k-point, without spin. A cell counts as relaxed if no force is over 0.15 eV/Å. A learned potential proposes how the ions follow a strain or a field, and directions in which it slides are pinned. That can leave one cell's modulus a fifth too high. The moduli are Voigt's averages, an upper bound. Neighbours are counted within 0.4 Å of the sum of their covalent radii but not across four-membered rings, and their means are over the atoms. The mean bond length averages each kind of bond's median. The formation energy is from the elements' crystals and molecules, whose runs had their own cutoff and k-meshes, with no correction. The electrons' responses are plain r²SCAN's. The spectrum is of independent electrons on a finer mesh, with the empty bands raised by HSE06's shift. Tauc's line is fitted where α is 100,000 to 400,000 per cm. The index is at 1550 nm, from that spectrum alone. The index leaves out the defects' absorption, below the Tauc gap or under 0.25 eV in r²SCAN. A nearly gapless cell's index can be a fifth from the others'.", "check_against_measurements": {"summary": "Against measurements on chalcogenide films and glasses, this method's mean error, and its root-mean-square error in a change, were: density 3% low and 4% (32 cases, and 1 with no value); Young's modulus 14% low and 20% (32 cases); index 7% high and 11% (18 cases); dielectric constant κ 4% high and 24% (8 cases, and 2 with no value); Tauc gap 22% low and 29% (27 cases). Over amorphous materials of all sorts, they were 1% high and 2% for 50 bond lengths, and 1% high and 13% for 53 coordination numbers. Between like materials the Tauc gap did no better than predicting no change. There were too few cases to judge dielectric constant κ. No formation energy or thermal conductivity was compared.", "properties": {"density": {"bar": "met", "least_change_taken_as_resolved": "10%"}, "Young's modulus": {"bar": "missed, with an error in a change of 20%, against a bar of 13% and 44% for predicting no change", "least_change_taken_as_resolved": "22%"}, "refractive index": {"bar": "missed, with an error in a change of 11%, against a bar of 3.5% and 22% for predicting no change", "least_change_taken_as_resolved": "13%"}, "mean bond length": {"bar": "missed, with an error in a change of 2.7% among films, against a bar of 2% and 22% for predicting no change", "least_change_taken_as_resolved": "4%"}, "mean coordination number": {"bar": "missed, with an error in a change of 13% (15% among films), against a bar of 10% and 69% for predicting no change", "least_change_taken_as_resolved": "17%"}}, "failed": {"Tauc gap, between like materials": "an error in a change of 29%, against a bar of 9% and 24% for predicting no change"}}, "remarks": ["Tauc's line is fitted to the cells' mean r²SCAN spectrum of independent electrons, raised by that much, where α is 100,000 to 400,000 cm⁻¹."], "density_g_per_cm3": {"mean": 4.128, "standard_error": 0.025, "cells": 6}, "youngs_modulus_gpa": {"mean": 18.327, "standard_error": 0.901, "cells": 6}, "refractive_index": {"mean": 2.57, "standard_error": 0.031, "cells": 4}, "static_dielectric_constant": {"mean": 10.832, "standard_error": 0.337, "cells": 4}, "tauc_gap_ev": {"mean": 1.572, "standard_error": 0.092, "cells": 4}, "mean_coordination": {"mean": 2.72, "standard_error": 0.007, "cells": 6}, "mean_bond_length_angstrom": {"mean": 2.371, "standard_error": 0.003, "cells": 6}, "formation_energy_ev_per_atom": {"mean": -0.247, "standard_error": 0.001, "cells": 6}, "reuss_lower_bound_on_youngs_modulus_gpa": 16.053, "neighbours": {"Ge": {"Ge": {"number": 0.179, "median_distance_angstrom": 2.542}, "Se": {"number": 3.351, "median_distance_angstrom": 2.402}}, "Se": {"Ge": {"number": 1.513, "median_distance_angstrom": 2.402}, "Si": {"number": 0.632, "median_distance_angstrom": 2.284}}, "Si": {"Se": {"number": 3.917, "median_distance_angstrom": 2.284}, "Si": {"number": 0.067, "median_distance_angstrom": 2.365}}}, "spectrum": {"note": "Near and below the gap it includes the defect states that so fast a quench leaves.", "photon_energy_ev": [0.6, 1.1, 1.6, 2.1, 2.6, 3.1, 3.6, 4.1, 4.6], "epsilon_2": [0.001, 0.168, 0.549, 1.274, 2.639, 3.931, 5.262, 6.348, 7.504]}, "notes_on_the_results": {"remarks": ["HSE06's highest filled and lowest empty levels at Γ, which may be a defect's, lie 1.63, 1.51, 0.72, 1.33 eV apart in the cells. It puts the six levels on each side of the gap 0.50 eV further apart, on average, than r²SCAN does.", "The cells' own indices are 2.616, 2.507, 2.523, 2.630, and those cells' mean density is 4.123 g/cm³."]}, "run_times": ["melt and quench on a learned NEP in LAMMPS, and an anneal on PET-MAD-S 1.6, 6 runs (100 atoms): 1,130 to 1,164 s each on 4 vCPUs (AMD EPYC).", "r²SCAN+rVV10 relaxation in VASP, 6 runs (100 atoms): 545 to 2,045 s each on 16 vCPUs (AMD EPYC, Intel Xeon).", "r²SCAN response to a field in VASP, 4 runs (100 atoms): 1,710 to 2,395 s each on 16 vCPUs (AMD EPYC).", "r²SCAN+rVV10 force constants in VASP, 4 runs (100 atoms): 532 to 574 s each on 16 vCPUs (AMD EPYC, Intel Xeon).", "r²SCAN+rVV10 elastic constants in VASP, 6 runs (100 atoms): 756 to 1,268 s each on 16 vCPUs (AMD EPYC, Intel Xeon).", "HSE06 levels in VASP, 4 runs (100 atoms): 161 to 268 s each on 16 vCPUs (AMD EPYC, Intel Xeon).", "r²SCAN optical spectrum in VASP, 4 runs (100 atoms): 432 to 585 s each on 16 vCPUs (AMD EPYC, Intel Xeon)."]}